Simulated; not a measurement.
{"formula": "Ca4Al2Si2O11", "space_group": "C2", "property": "point defect", "of": {"defect": "Al on Ca's site", "site": ["Ca", "4c", 0.2382, 0.5061, 0.2215]}, "method": {"name": "HSE06 supercell at one k-point, with the atoms held where r²SCAN left them after a search in PBEsol, and corrected for its size", "program": "VASP 6.6.1, with our DFT code for the band gap and the permittivities, and pydefect 0.10.1 for the correction"}, "notes": ["Only the nearest neighbours are listed, so longer bonds may be left out.", "The remaining notes are on the crystal's structure and ground state.", "The gap in r²SCAN is typically 20 to 30% too narrow, by our tests."], "caution": "Some of these results are doubtful; see the notes after them.", "values": {"host_band_gap_eV": 6.57, "stable_charges": [1, 0, -1], "transition_levels": [{"charges": "+1/0", "above_valence_band_eV": 5.17, "below_conduction_band_eV": 1.4}, {"charges": "0/-1", "above_valence_band_eV": 5.21, "below_conduction_band_eV": 1.36}]}, "structure": {"cell": {"a": 9.146, "b": 5.206, "c": 9.125, "beta": 109.52}, "sites": [["Ca", "2a", 0, 0, 0], ["Ca", "2b", 0, 0.5685, 0.5], ["Ca", "4c", 0.2382, 0.5061, 0.2215], ["Al", "4c", 0.1277, 0.507, 0.8793], ["Si", "4c", 0.1095, 0.0157, 0.3389], ["O", "2a", 0, 0.5334, 0], ["O", "4c", 0.0163, 0.7931, 0.7535], ["O", "4c", 0.0203, 0.2893, 0.2812], ["O", "4c", 0.1662, 0.9541, 0.5193], ["O", "4c", 0.2249, 0.2251, 0.9906], ["O", "4c", 0.2483, 0.9957, 0.2622]], "relaxed_in": "r²SCAN", "starting_structure": "a calculated one from the Materials Cloud three-dimensional crystals database, as copied in the data set Massive Atomic Diversity"}, "ground_state": {"method": "r²SCAN", "program": "our DFT code", "energy_above_hull_meV_per_atom": 34, "magnetic_order": "none"}, "notes_on_the_results": {"notes": ["Charges from +1 to −1 were calculated, in a supercell of 76 atoms whose images lie 10.4 Å apart. There, at one mean-value k-point, away from Γ, VASP relaxed 13 defect structures with PBEsol, and then, with r²SCAN, the best at each charge that the defect held. A relaxation stops, often at its first step in the second functional, once it is predicted to gain under 4 meV more in the first or 8 meV in the second, and that gain is counted. One that runs out of steps may have up to 50 meV left. The size correction (after Kumagai and Oba) uses a static permittivity of 11.6 to 19.1 by axis. Of three sites it is on the one that is lowest at a charge of +1, by 0.72 and 1.24 eV in PBEsol. Its other charges were started only there, and on another site its levels may differ.", "VASP then ran HSE06 on three of the defect's structures and on the perfect cell, with the atoms held. Those are the states that were stable in r²SCAN or might become so, and the hybrid hasn't tested any other charge. The valence-band top is the perfect cell's highest level, moved by r²SCAN's step from its k-point to the true top, and the gap of 6.6 eV is HSE06's by our DFT code.", "As the Fermi level rises through the gap, the defect's charge goes from +1 to 0, then −1. (+1/0) lies 5.17 eV above the valence-band top and 1.40 eV below the conduction-band bottom. (0/−1) lies 5.21 eV above the valence-band top and 1.36 eV below the conduction-band bottom.", "Counting from the valence-band top, the study from r²SCAN's energies, in the same gap, has (+1/0) at 5.15 eV; (0/−1) at 5.44 eV.", "At a charge of +1, it has 6 O at 1.88 to 2.50 Å, where Ca had 8 O at 2.25 to 2.68 Å (of which 2 O are now 2.87 to 3.32 Å away), and lies 0.4 Å off the site, and 2 O atoms have moved 0.6 to 0.7 Å towards the defect's site. At a charge of 0, with one unpaired electron and 57% of the atoms' spin on one Al, it has 5 O at 1.86 to 2.60 Å, where Ca had 8 O at 2.25 to 2.68 Å (of which 3 O are now 2.84 to 3.09 Å away), and lies 0.6 Å off the site. At a charge of −1, it has 4 O at 1.84 to 2.64 Å, where Ca had 8 O at 2.25 to 2.68 Å (of which 4 O are now 2.93 to 3.01 Å away), and lies 0.5 Å off the site.", "The charge 0 is stable by only 0.02 eV, which is within this method's error, so it may not be stable at all. HSE06 often makes so wide a gap too narrow, by a few tenths of an eV or, in the widest, by over 2 eV, so levels may lie further from one edge or both than is given, and one just inside the true gap may be missed."], "on_the_method": {"known_error": "This sort of defect wasn't checked systematically, but donors' levels deeper than 0.1 eV were 0.3 eV from measured ones on average, and anion vacancies' 0.5 eV."}}, "run_times": {"this_property": ["Our DFT code, r²SCAN single point (19 atoms, 64 k-points): 16 s on 4 vCPUs (AMD EPYC).", "Our DFT code, HSE06 single point with band energies (19 atoms, 24 k-points, bands at 1 k-point): 52 s on 16 vCPUs (AMD EPYC).", "Our DFT code, r²SCAN single point with band energies (19 atoms, 98 k-points, bands at 4 k-points): 20 s on 4 vCPUs (AMD EPYC).", "Our DFT code, r²SCAN DFPT Γ-point phonons, permittivity and Born charges with their ground state (19 atoms, 64 k-points, further k-points of its own for the field's response): 36 s on 16 vCPUs (AMD EPYC).", "pydefect, finite-size charge corrections, 14 runs: 2 to 5 s each on 4 vCPUs, summing to 43 s.", "Its runs, timed or not, include those on the perfect crystal, and the semilocal search for the defect's structures."]}}